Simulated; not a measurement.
{"formula": "Pt2B", "space_group": "P6_3/mmc", "property": "relaxed structure and ground state", "method": {"name": "B3LYP", "program": "dft", "in_general": "The crystal is relaxed with density functional theory in a plane-wave PAW code, using B3LYP, a hybrid functional that was fitted to molecules, with a fifth of exact exchange, with spin. DFT starts from a learned potential's guess (PET-MAD or PET-OMat) where that lies near the starting structure, and from the starting structure too where the guess goes far. A few collinear magnetic orders are tried wherever a moment survives, and the relaxation keeps the starting symmetry unless such an order lowers it. All this is at 0 K, for perfectly ordered crystals, without zero-point energy, spin–orbit coupling, a Hubbard U or long-range dispersion forces. Here r²SCAN relaxes each crystal first and searches its magnetic orders. B3LYP then relaxes it again on a coarser k-mesh, and its energy is corrected to the usual mesh by the change that r²SCAN shows between the two. In HSE06, where we tested it, that leaves an error of about 2 meV per atom in an insulator, and up to 20 in a metal. Where both functionals give a crystal no moments and a gap of over 0.15 eV, and r²SCAN shows that the coarser mesh displaces its structure, that is corrected in the same way."}, "notes": ["B3LYP began from r²SCAN's result, and ran on a coarser k-mesh. Its energy is corrected to the usual mesh by the change that r²SCAN shows between the two, which in a metal leaves it uncertain by 5 to 20 meV per atom."], "structure": {"cell": {"a": 2.975, "c": 10.44}, "sites": [["Pt", "4f", "1/3", "2/3", 0.6176], ["B", "2c", "1/3", "2/3", 0.25]], "relaxed_in": "B3LYP", "starting_structure": "a calculated one from the Materials Project", "before_relaxation": {"space_group": "P6_3/mmc", "cell": {"a": 2.928, "c": 10.357}, "sites": [["Pt", "4f", "1/3", "2/3", 0.6162], ["B", "2c", "1/3", "2/3", 0.25]]}}, "values": {"volume_Å3_per_atom": 13.34, "density_g_per_cm3": 16.64, "formation_energy_eV_per_atom": -0.199, "band_gap_eV": 0.0, "magnetic_order": "none"}, "notes_on_the_results": {"notes": ["Relaxed Pt₂B: space group P6_3/mmc, 6 atoms in the primitive cell, 13.34 Å³ per atom, 16.64 g/cm³", "Neighbours: Pt has 3 B at 2.20 Å and 10 Pt (1 at 2.76, 6 at 2.98 and 3 at 3.00 Å). B has 6 Pt at 2.20 Å [BPt₆ trigonal prism].", "Formation energy: −0.199 eV per atom, from fcc Pt (space group Fm-3m, ferromagnetic in the lowest state that our search found in B3LYP, unlike the real metal) and α-rhombohedral B (space group R-3m).", "Magnetism: no moments. No lower state with moments came from a search in r²SCAN, or from a start with high spins in B3LYP.", "r²SCAN had relaxed the crystal to 12.79 Å³ per atom.", "Band gap (B3LYP): none, so it is a metal."], "on_the_method": {"caveats": ["This is the hexagonal structure that was first published. A later study finds Pt₂B to be monoclinic."]}}, "run_times": {"this_calculation": ["r²SCAN single point, 9 runs (6 atoms): from 3 s (243 k-points) to 10 s (1,445 k-points) on 4 vCPUs, summing to 60 s.", "r²SCAN relaxation, 2 runs (6 atoms): 13 s (676 k-points, 6 steps) and 16 s (1,445 k-points, 4 steps) on 4 vCPUs (Intel Xeon Platinum 8488C).", "B3LYP single point, 3 runs (6 atoms, 243 k-points): from 17 s to 1.9 min (spin-polarised) on 16 vCPUs (AMD EPYC), summing to 3.1 min.", "B3LYP relaxation, 3 runs (6 atoms, 243 k-points): from 86 s (7 steps) to 4.1 min (spin-polarised, 6 steps) on 16 vCPUs (AMD EPYC), summing to 8.0 min.", "Together these used 3.1 vCPU-hours."]}}